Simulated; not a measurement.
{"series": "Responses to fields and strains: Fluorite oxides with 2 Lu on cation sites and 1 anion vacancy, in a cell of 32 formula units, as a (111) film at 0% strain", "what_changes": "the host", "about": "These values are gathered from the members' own records, and the series may have further members that aren't given here. A pair of members is compared in the methods that have both. The methods disagree on it if two put it in opposite orders, each by more than any stated margin, and it's otherwise too close to tell if one is within that margin. Signs are counted likewise. A percentage is null where the mean size is within the margin. Agreement between methods doesn't show that they're right.", "quantities": [{"quantity": "the polar phase's static permittivity normal to the film", "methods_and_checks": ["DFT, for one domain at 0 K, from structures that the learned potential PET-MAD proposed. Each functional has its own relaxations. Against measurements, the static permittivity of stress-free cells in r²SCAN+rVV10 had errors of −31 to +145% (8 values) in HfO2 and its alloys and −11 to +27% (6 values) in ZrO2 and its alloys."], "members": [{"member": "Hf0.5Zr0.5O2", "r²SCAN+rVV10": 22.3, "r²SCAN": 22.9, "PBEsol": 23.6, "LDA": 22.3}, {"member": "HfO2", "r²SCAN+rVV10": 20.5, "r²SCAN": 21.1, "PBEsol": 21.8, "LDA": 20.7}, {"member": "ZrO2", "r²SCAN+rVV10": 24.6, "r²SCAN": 25.3, "PBEsol": 25.8, "LDA": 24.4}], "agreement": {"margin": 0.2, "all methods": {"on_each_member's_sign": {"agree": 3, "disagree": 0}, "on_each_pair's_order": {"agree": 3, "disagree": 0}}, "r²SCAN against r²SCAN+rVV10": {"on_each_member's_sign": {"agree": 3, "disagree": 0}, "on_each_pair's_order": {"agree": 3, "disagree": 0}, "mean_difference": 0.633, "mean_absolute_difference_as_percent_of_the_mean_size": 2.8, "mean_absolute_difference_in_changes_between_members_as_percent_of_their_mean_size": 2.4}, "PBEsol against r²SCAN+rVV10": {"on_each_member's_sign": {"agree": 3, "disagree": 0}, "on_each_pair's_order": {"agree": 3, "disagree": 0}, "mean_difference": 1.27, "mean_absolute_difference_as_percent_of_the_mean_size": 5.6, "mean_absolute_difference_in_changes_between_members_as_percent_of_their_mean_size": 2.4}, "LDA against r²SCAN+rVV10": {"on_each_member's_sign": {"agree": 3, "disagree": 0}, "on_each_pair's_order": {"agree": 3, "disagree": 0}, "mean_difference": 0.0, "mean_absolute_difference_as_percent_of_the_mean_size": 0.6, "mean_absolute_difference_in_changes_between_members_as_percent_of_their_mean_size": 9.8}}}, {"quantity": "the polar phase's e33, in C/m²", "methods_and_checks": ["DFT, for one domain at 0 K, from structures that the learned potential PET-MAD proposed. Each functional has its own relaxations. Signs are for an axis along the polarisation, as counted from the fluorite structure. This quantity wasn't checked against measurements in HfO2 or ZrO2."], "members": [{"member": "Hf0.5Zr0.5O2", "r²SCAN+rVV10": -1.27, "r²SCAN": -1.11, "PBEsol": -1.19, "LDA": -1.36}, {"member": "HfO2", "r²SCAN+rVV10": -1.22, "r²SCAN": -1.09, "PBEsol": -1.15, "LDA": -1.28}, {"member": "ZrO2", "r²SCAN+rVV10": -1.36, "r²SCAN": -1.17, "PBEsol": -1.26, "LDA": -1.48}], "agreement": {"margin": 0.015, "all methods": {"on_each_member's_sign": {"agree": 3, "disagree": 0}, "on_each_pair's_order": {"agree": 3, "disagree": 0}}, "r²SCAN against r²SCAN+rVV10": {"on_each_member's_sign": {"agree": 3, "disagree": 0}, "on_each_pair's_order": {"agree": 3, "disagree": 0}, "mean_difference": 0.16, "mean_absolute_difference_as_percent_of_the_mean_size": 12.5, "mean_absolute_difference_in_changes_between_members_as_percent_of_their_mean_size": 42.9}, "PBEsol against r²SCAN+rVV10": {"on_each_member's_sign": {"agree": 3, "disagree": 0}, "on_each_pair's_order": {"agree": 3, "disagree": 0}, "mean_difference": 0.0833, "mean_absolute_difference_as_percent_of_the_mean_size": 6.5, "mean_absolute_difference_in_changes_between_members_as_percent_of_their_mean_size": 21.4}, "LDA against r²SCAN+rVV10": {"on_each_member's_sign": {"agree": 3, "disagree": 0}, "on_each_pair's_order": {"agree": 3, "disagree": 0}, "mean_difference": -0.09, "mean_absolute_difference_as_percent_of_the_mean_size": 7.0, "mean_absolute_difference_in_changes_between_members_as_percent_of_their_mean_size": 42.9}}}, {"quantity": "the polar phase's d33 with its plane clamped, in pm/V", "methods_and_checks": ["DFT, for one domain at 0 K, from structures that the learned potential PET-MAD proposed. Each functional has its own relaxations. Signs are for an axis along the polarisation, as counted from the fluorite structure. This quantity wasn't checked against measurements in HfO2 or ZrO2."], "members": [{"member": "Hf0.5Zr0.5O2", "r²SCAN+rVV10": -1.73, "r²SCAN": -1.83, "PBEsol": -1.61, "LDA": -1.33}, {"member": "HfO2", "r²SCAN+rVV10": -1.55, "r²SCAN": -1.69, "PBEsol": -1.48, "LDA": -1.21}, {"member": "ZrO2", "r²SCAN+rVV10": -1.63, "r²SCAN": -1.7, "PBEsol": -1.46, "LDA": -1.13}], "agreement": {"margin": 0.05, "all methods": {"on_each_member's_sign": {"agree": 3, "disagree": 0}, "on_each_pair's_order": {"agree": 2, "disagree": 1}}, "r²SCAN against r²SCAN+rVV10": {"on_each_member's_sign": {"agree": 3, "disagree": 0}, "on_each_pair's_order": {"agree": 2, "disagree": 0, "too_close_to_tell": 1}, "mean_difference": -0.103, "mean_absolute_difference_as_percent_of_the_mean_size": 6.3, "mean_absolute_difference_in_changes_between_members_as_percent_of_their_mean_size": 38.9}, "PBEsol against r²SCAN+rVV10": {"on_each_member's_sign": {"agree": 3, "disagree": 0}, "on_each_pair's_order": {"agree": 2, "disagree": 0, "too_close_to_tell": 1}, "mean_difference": 0.12, "mean_absolute_difference_as_percent_of_the_mean_size": 7.3, "mean_absolute_difference_in_changes_between_members_as_percent_of_their_mean_size": 55.6}, "LDA against r²SCAN+rVV10": {"on_each_member's_sign": {"agree": 3, "disagree": 0}, "on_each_pair's_order": {"agree": 2, "disagree": 1}, "mean_difference": 0.413, "mean_absolute_difference_as_percent_of_the_mean_size": 25.3, "mean_absolute_difference_in_changes_between_members_as_percent_of_their_mean_size": 88.9}}}, {"quantity": "the tetragonal phase's static permittivity normal to the film, with its fourfold axis at about 55° to the film's normal", "methods_and_checks": ["DFT, for one domain at 0 K, from structures that the learned potential PET-MAD proposed. Each functional has its own relaxations. Against measurements, the static permittivity of stress-free cells in r²SCAN+rVV10 had errors of −31 to +145% (8 values) in HfO2 and its alloys and −11 to +27% (6 values) in ZrO2 and its alloys."], "members": [{"member": "Hf0.5Zr0.5O2", "r²SCAN+rVV10": 45.7, "r²SCAN": 44.7, "PBEsol": 44.6, "LDA": 37.8}, {"member": "HfO2", "note": "In r²SCAN+rVV10, r²SCAN and PBEsol the tetragonal cell has distorted with the cell's own period, and only 65 to 76% of the Hf and Zr that could have eight bonds keep them. That can halve its permittivity.", "r²SCAN+rVV10": 38.0, "r²SCAN": 39.8, "PBEsol": 40.4, "LDA": 32.7}, {"member": "ZrO2", "r²SCAN+rVV10": 39.6, "r²SCAN": 43.7, "PBEsol": 41.5, "LDA": 34.6}], "agreement": {"margin": 0.4, "all methods": {"on_each_member's_sign": {"agree": 3, "disagree": 0}, "on_each_pair's_order": {"agree": 3, "disagree": 0}}, "r²SCAN against r²SCAN+rVV10": {"on_each_member's_sign": {"agree": 3, "disagree": 0}, "on_each_pair's_order": {"agree": 3, "disagree": 0}, "mean_difference": 1.63, "mean_absolute_difference_as_percent_of_the_mean_size": 5.6, "mean_absolute_difference_in_changes_between_members_as_percent_of_their_mean_size": 66.2}, "PBEsol against r²SCAN+rVV10": {"on_each_member's_sign": {"agree": 3, "disagree": 0}, "on_each_pair's_order": {"agree": 3, "disagree": 0}, "mean_difference": 1.07, "mean_absolute_difference_as_percent_of_the_mean_size": 4.4, "mean_absolute_difference_in_changes_between_members_as_percent_of_their_mean_size": 45.5}, "LDA against r²SCAN+rVV10": {"on_each_member's_sign": {"agree": 3, "disagree": 0}, "on_each_pair's_order": {"agree": 3, "disagree": 0}, "mean_difference": -6.07, "mean_absolute_difference_as_percent_of_the_mean_size": 14.8, "mean_absolute_difference_in_changes_between_members_as_percent_of_their_mean_size": 37.7}}}, {"quantity": "the monoclinic phase's static permittivity normal to the film, with its long axis (when stress-free) at about 55° to the film's normal, its twofold axis at about 55° to the film's normal and the normal within its acute angle", "methods_and_checks": ["DFT, for one domain at 0 K, from structures that the learned potential PET-MAD proposed. Each functional has its own relaxations. Against measurements, the static permittivity of stress-free cells in r²SCAN+rVV10 had errors of −31 to +145% (8 values) in HfO2 and its alloys and −11 to +27% (6 values) in ZrO2 and its alloys."], "members": [{"member": "Hf0.5Zr0.5O2", "note": "In every method the monoclinic cell lies 30 to 38% of the way from the pure phase to the tetragonal phase, so its permittivity can be far from an undistorted one's.", "r²SCAN+rVV10": 23.1, "r²SCAN": 22.5, "PBEsol": 23.3, "LDA": 23.0}, {"member": "HfO2", "note": "In every method the monoclinic cell lies 27 to 31% of the way from the pure phase to the tetragonal phase, so its permittivity can be far from an undistorted one's.", "r²SCAN+rVV10": 23.7, "r²SCAN": 21.8, "PBEsol": 22.3}], "agreement": {"margin": 0.2, "all methods": {"on_each_member's_sign": {"agree": 2, "disagree": 0}, "on_each_pair's_order": {"agree": 0, "disagree": 1}}, "r²SCAN against r²SCAN+rVV10": {"on_each_member's_sign": {"agree": 2, "disagree": 0}, "on_each_pair's_order": {"agree": 0, "disagree": 1}, "mean_difference": -1.25, "mean_absolute_difference_as_percent_of_the_mean_size": 5.3, "mean_absolute_difference_in_changes_between_members_as_percent_of_their_mean_size": 216.7}, "PBEsol against r²SCAN+rVV10": {"on_each_member's_sign": {"agree": 2, "disagree": 0}, "on_each_pair's_order": {"agree": 0, "disagree": 1}, "mean_difference": -0.6, "mean_absolute_difference_as_percent_of_the_mean_size": 3.4, "mean_absolute_difference_in_changes_between_members_as_percent_of_their_mean_size": 266.7}}}]}